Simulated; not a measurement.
{"formula": "Be(IO3)2", "space_group": "C2/c", "property": "Bader charges", "method": {"name": "r²SCAN+rVV10, with Bader's analysis of the density", "program": "our DFT code", "known_error": "In our tests on over 100 crystals, our DFT code's and VASP's mean charges of an element differed by 0.01 e in the median, and by about 0.3 e at most, in perchlorates, where our DFT code's match a calculation with all the electrons."}, "notes": ["Sites are numbered by element in the order of the structure's list, and are given only where an element's atoms differ by 0.05 e or more.", "A Bader charge is not an oxidation state: in a salt it's usually smaller, and in an alloy it also counts how the atoms share the space.", "Our own script averages the atoms' charges, and gives any maximum of the density on a bond between two like atoms of a non-metal or metalloid to those atoms.", "The values leave out spin–orbit coupling.", "The remaining notes are on the crystal's structure and ground state.", "The gap in r²SCAN+rVV10 is typically 20 to 30% too narrow, by our tests."], "values": {"mean_charges_e": {"Be": 1.77, "I": 2.73, "O": -1.21}, "charges_of_unlike_sites_e": {"O1": -1.23, "O2": -1.25, "O3": -1.13}, "mean_basin_volumes_Å3": {"Be": 1.4, "I": 17.0, "O": 16.0}}, "structure": {"cell": {"a": 8.868, "b": 13.94, "c": 4.609, "beta": 111.81}, "sites": [["Be", "4e", 0, 0.1944, 0.25], ["I", "8f", 0.1909, 0.382, 0.2235], ["O", "8f", 0.094, 0.1256, 0.5455], ["O", "8f", 0.1335, 0.2564, 0.1643], ["O", "8f", 0.1228, 0.4123, 0.5399]], "relaxed_in": "r²SCAN+rVV10", "starting_structure": "a calculated one from the Alexandria database"}, "ground_state": {"method": "r²SCAN+rVV10", "program": "our DFT code", "energy_above_hull_meV_per_atom": 15, "magnetic_order": "none"}, "run_times": {"this_property": ["Our DFT code, r²SCAN+rVV10 single point with Bader charges (18 atoms, 160 k-points): 15 s on 16 vCPUs (Intel Xeon)."]}}